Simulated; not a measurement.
{"formula": "Bi3InTe6", "space_group": "Cmc2_1", "property": "spin–orbit splittings at the band edges", "method": {"name": "r²SCAN with spin–orbit coupling", "program": "dft", "known_error": "In our tests on 11 semiconductors with no atom heavier than tellurium, r²SCAN's split-off energies were typically 5% under the measured ones (in Carrier and Wei, arXiv:cond-mat/0403409), while its gaps are usually too narrow, and its spin splittings have had only one test against measurement (Sakano et al., arXiv:1205.3005)."}, "notes": ["The bands, and so the gap, were made self-consistent with spin–orbit coupling, with no atom moved.", "Coordinates of k are in the reciprocal axes of the conventional cell.", "The remaining notes are on the crystal's structure and ground state.", "The ground state's band edges weren't searched for again with spin–orbit coupling, so its gap with that may be too wide. The ground state's two gaps alone don't show whether spin–orbit coupling has inverted the bands.", "Without spin–orbit coupling, the gap in r²SCAN+rVV10 of a compound of Pb, Bi or Po can be far wider than the real one, as it is in PbTe and Bi₂Te₃.", "With spin–orbit coupling a gap in r²SCAN+rVV10 is usually too narrow, unless the bands are inverted, so it needn't be nearer the real one than the gap without."], "caution": "Some of these results are doubtful; see the notes after them.", "structure": {"cell": {"a": 12.346, "b": 15.426, "c": 7.385}, "sites": [["Bi", "4a", 0, 0.0856, 0], ["Bi", "8b", 0.1822, 0.392, 0.1138], ["In", "4a", 0, 0.3046, 0.665], ["Te", "4a", 0, 0.2741, 0.2973], ["Te", "4a", 0, 0.4648, 0.8462], ["Te", "8b", 0.168, 0.0369, 0.3038], ["Te", "8b", 0.1715, 0.2255, 0.8574]], "relaxed_in": "r²SCAN+rVV10", "starting_structure": "a calculated one from the Alexandria database"}, "values": {"r²SCAN_gap_without_the_coupling_eV": 0.56, "r²SCAN_gap_with_the_coupling_eV": 0.17, "valence_top_at": "near k = (0, 0.83, 0)", "conduction_bottom_at": "near k = (0.04, 0, 0)", "valence_spin_splitting_meV": 49, "conduction_spin_splitting_meV": 87, "conduction_spin_splitting_coefficient_α_eV_Å": 2.2}, "ground_state": {"method": "r²SCAN+rVV10", "program": "dft", "energy_above_hull_meV_per_atom": 111, "magnetic_order": "none"}, "notes_on_the_results": {"notes": ["In so narrow a gap the coupling may have inverted the bands, which this calculation doesn't check.", "Without the coupling, neither edge is a threefold level that lies clear of the other bands, so no split-off energy is given.", "Spins at the valence edge: the band's two branches lie 49 meV apart. The edge lies 0.068 Å⁻¹ from the zone-boundary point k = (0, 1, 0), where time reversal makes them meet, and 30 meV higher than the band there. The mean of the two branches is higher at the edge too, and without the coupling the edge already lies 0.13 Å⁻¹ from that point. So it has been moved by something besides the splitting, and no linear coefficient describes it. Close to that point the band's branches part by 2αk, with α of 1.26 eV Å along [1 0 0], 0.65 along [0 1 0], and next to nothing at right angles to both, which doesn't count as the edge's.", "Spins at the conduction edge: the band's two branches lie 87 meV apart. The edge lies 0.021 Å⁻¹ from Γ, where time reversal makes them meet, and 22 meV lower than the band there. Near Γ they part by 2αk, with a linear coefficient α of 2.20 eV Å along [1 0 0], 1.36 along [0 1 0], and next to nothing at right angles to both. The spins turn the opposite way to k as k goes round the point, in Dresselhaus's pattern. Their component along any one axis makes up at most 84% of their squared length, with each direction of k weighted by its splitting squared. But the spin–orbit field that splits the branches keeps less to one axis than the spins do, since they follow it more fully along some axes than along others. The field's share, which is the largest α² over the sum of α² along α's three principal axes, is 72%, and counts as the overall share. Rashba's pattern makes up 13% of the spins' squared length, with the same weights."]}, "run_times": {"this_property": ["r²SCAN single point, 2 runs (20 atoms): 30 s (3×3×3 k-mesh) and 55 s (54 k-points) on 4 vCPUs (AMD EPYC).", "r²SCAN single point with band energies, 2 runs (20 atoms, 48 k-points): 24 s (bands at 22 k-points) and 50 s (bands at 56 k-points) on 16 vCPUs (AMD EPYC).", "r²SCAN+SOC single point with band energies (20 atoms, 24 k-points, with a search for the band edges over many further k-points): 3.9 min on 16 vCPUs (AMD EPYC).", "Together these used 87 vCPU-minutes."]}}